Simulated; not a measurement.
{"formula": "CaIn(PO4)2", "space_group": "C2/m", "property": "relaxed structure and formation energy", "method": {"name": "r²SCAN", "program": "dft", "known_error": "On oxides and halides in our tests, it missed measured formation enthalpies by 0.07 eV per atom and volumes by 1% on average. Its competing phases and elements may have used any of our builds. Put on one zero, their energies agreed within 0.13 meV per atom in nine of ten, but about one magnetic run in fifty ended in another state."}, "notes": ["A learned potential took the relaxation's first steps, and DFT finished it. No distortion of lower symmetry was looked for, except any that an order of spins or orbitals brings, so the crystal may be unstable against one.", "The hull is built from a list of measured and predicted phases of these elements, in the same method. Most of those were relaxed by a learned potential and then loosely by DFT, which in a few left the potential's cell as it was.", "The states at the Fermi level are averaged over about 0.1 eV.", "A label such as O1 counts that element's sites, in the structure's order.", "Through its 6 O, Ca shares edges with 2 In, and corners with 6 P. Through its 6 O, In shares edges with 2 Ca, and corners with 6 P. Through its 4 O, P shares corners with 3 Ca and 3 In.", "Our list of phases has no other structure of this formula, so none was compared.", "r²SCAN can give a metal moments that are too large, or that the real one lacks, and can choose the wrong order."], "caution": "Some of these results are doubtful; see the notes after them.", "structure": {"cell": {"a": 8.18, "b": 5.343, "c": 7.163, "beta": 90.76}, "sites": [["Ca", "2a", 0, 0, 0], ["In", "2c", 0, 0, 0.5], ["P", "4i", 0.3633, 0, 0.7337], ["O", "4i", 0.2519, 0, 0.5614], ["O", "4i", 0.2765, 0, 0.9226], ["O", "8j", 0.0297, 0.2618, 0.2706]], "relaxed_in": "r²SCAN", "before_relaxation": {"source": "a calculated one from the Alexandria database", "space_group": "C2/m", "cell": {"a": 8.313, "b": 5.381, "c": 7.296, "beta": 90.62}, "sites": [["Ca", "2a", 0, 0, 0], ["In", "2c", 0, 0, 0.5], ["P", "4i", 0.3598, 0, 0.7336], ["O", "4i", 0.2516, 0, 0.5604], ["O", "4i", 0.2715, 0, 0.9179], ["O", "8j", 0.0331, 0.2617, 0.2709]]}}, "values": {"formation_energy_eV_per_atom": -2.403, "energy_above_hull_meV_per_atom": 102, "cohesive_energy_eV_per_atom": 5.23, "band_gap_eV": 0.0, "states_at_fermi_level_per_eV_per_atom": 0.33, "unenhanced_sommerfeld_coefficient_mJ_per_K2_per_mol_of_atoms": 0.78, "density_g_per_cm3": 3.66, "volume_Å3_per_atom": 13.04, "magnetic_order": "ferromagnetic", "kind_of_order_is_decided_in_this_method": true, "net_moment_μB_per_formula_unit": 1.0, "dimensions_of_bonding": 3, "is_polar": false, "nearest_neighbours_Å": {"P–O": 1.52, "In–O": 2.1, "Ca–O": 2.34}, "neighbours": {"Ca": "6 O (2 at 2.34 and 4 at 2.40 Å) [CaO₆ octahedron, angles 71 to 109°]", "In": "6 O (2 at 2.10 and 4 at 2.17 Å) [InO₆ octahedron, angles 80 to 100°]", "P": "4 O (1 at 1.52, 1 at 1.54 and 2 at 1.55 Å)", "O1": "1 P at 1.52 Å and 1 In at 2.10 Å (P–O–In 138°)", "O2": "1 P at 1.54 Å and 1 Ca at 2.34 Å", "O3": "1 P at 1.55 Å, 1 In at 2.17 Å and 1 Ca at 2.40 Å"}, "shortest_distances_of_other_pairs_Å": {"Ca–In": 3.58}, "lowest_mixture_of_other_formulas": [{"formula": "InPO4", "space_group": "Cmcm", "share_of_atoms": 0.5, "formation_energy_eV_per_atom": -2.253, "structure_is_from": "the Materials Project"}, {"formula": "Ca2P2O7", "space_group": "P4_1", "share_of_atoms": 0.458, "formation_energy_eV_per_atom": -3.003}, {"formula": "O2", "space_group": "C2/m", "share_of_atoms": 0.042, "formation_energy_eV_per_atom": -0.028, "structure_is_from": "the Materials Project"}], "energy_above_that_mixture_meV_per_atom": 102}, "notes_on_the_results": {"notes": ["The formation energy is relative to fcc Ca, tetragonal In, black P (measured enthalpies usually start from red P or else from white P, which lies higher) and O₂ molecules.", "Its Fermi level lies about 0.4 eV below a gap of about 4.5 eV, with 1 hole between them for every 12 atoms. The crystal's carriers and moments are those of holes in its anions' p bands. A functional without exact exchange spreads such holes too far, and so can a hybrid on the same symmetric structure. A real crystal would probably trap them, on single anions or in bonds between two, and not be a magnetic metal."]}, "run_times": {"relaxation_and_ground_state": ["The learned potential PET-MAD, first guess at the structure, which DFT may not use (12 atoms): 14 s on 4 vCPUs (AMD EPYC).", "r²SCAN single point, 5 runs (12 atoms): from 7 s to 58 s (both of those: 120 k-points, spin-polarised, light settings) on 4 vCPUs, summing to 1.7 min.", "r²SCAN single point, 15 runs (spin-polarised): from 5 s (24 atoms, 60 k-points, light settings) to 53 s (24 atoms, 288 k-points) on 16 vCPUs, summing to 5.4 min.", "r²SCAN relaxation, 4 runs (7 steps): from 12 s (12 atoms, 240 k-points) to 39 s (24 atoms, 120 k-points, spin-polarised) on 16 vCPUs (Intel Xeon), summing to 2.0 min.", "r²SCAN single point with band energies, 2 runs (12 atoms, 576 k-points, spin-polarised): 16 s (bands at 369 k-points) and 17 s (bands at 31 k-points) on 16 vCPUs (AMD EPYC).", "Together these used 2.2 vCPU-hours."]}}